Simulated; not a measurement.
{"property": "XPS core-level shifts at a defect", "host": "α-Al₂O₃", "formula": "Al2O3", "space_group": "R-3c", "defect": "Cl on a site of O next to an interstitial O", "symbol": "Cl_O–O_i(-1)", "charge": -1, "series": ["Core-level shifts of Cl in α-Al₂O₃", "Core-level shifts of the host's atoms around a guest on a site of O next to an interstitial O in α-Al₂O₃"], "method": "Every value is calculated by DFT, and not measured, in the plane-wave PAW program VASP 6.6.1. The cell has 190 sites, on a lattice from r²SCAN in our DFT code, with one mean-value k-point, a cutoff of 410 eV and the PAW files Al_GW, Cl_GW and O. The start is the lowest state of this charge in an earlier search of many sites, shapes and spins, in r²SCAN and HSE06. Its relaxation is in the meta-GGA r²SCAN, as a closed shell. That state's bonds, charges and core levels are used to choose at most three atoms, within 5.5 Å of the defect. On that structure, r²SCAN, the screened hybrid HSE06 and the GGA PBEsol give each one's binding energy as the difference of two total energies (ΔSCF), without and with a whole core hole. Its electron leaves the cell, the valence electrons relax, and the atoms and the other core electrons are held. The hole has no spin, and there is no spin–orbit coupling. Such an energy holds a constant of the PAW file, so only its shift is given, from a reference in the same supercell. Our own code aligns each cell with the perfect one by its far atoms' core levels, and takes out the potential of a charged defect's images, as Kumagai and Oba's point charges (Phys. Rev. B 89, 195205) in the crystal's calculated static permittivity. Bader charges are from critic2, with the smooth valence density summed in the whole density's basins, so they can differ from all-electron ones. The warm-ups start from neutral atoms' density, which in a charged cell draws a harmless warning from VASP's mixer (BRMIX).", "definitions": "A positive shift is to a higher binding energy. It's that between two peaks of one sample, with one Fermi level, in the limit of few defects. A defect that moves the Fermi level also moves all the peaks together, which isn't counted. A charged defect's own potential is counted, with no screening by free carriers or by a nearby defect of the other sign. The initial-state part is from the Kohn–Sham core level in the ground state, and the screening part is the rest, which is negative where the electrons screen the hole better than at the reference. The final state is the one that an SCF with a closed shell reached, and there are no satellites, widths or intensities. Few atoms lie beside a dilute defect, so a shift doesn't show that its peak could be seen. A small v is a vacancy.", "lab_check": "This method missed its lab check, whose mark was a mean miss of 25%. On 36 shifts of a host's atom with one or two known bonds changed, r²SCAN's mean miss was 0.63 eV, or 56% of the measured shifts' mean size (59% in HSE06 and 52% in PBEsol). Of the 34 that were measured at 0.3 eV or more, it gave 33 the right sign and 1 almost no shift, but it gave the smaller shift of Si–H in silicon the wrong sign. All are lines of O, C, Si, Ge or As, so no metal's line was checked, and none was measured at a lone defect in a bulk crystal. They are of the same bond at a surface, at an interface or in a film, where its strain, screening and charge differ. Our shift was too large in 13 of the 14 where our defect was charged (mostly O–H), and too small in 15 of the 22 where it was neutral. On 6 shifts between two forms of a guest, mostly in heavily doped or implanted samples, r²SCAN's mean miss was 2.55 eV (89%), with every sign right. Most of that miss is from two shifts in SiO₂ between forms of opposite charge, which it made about 2.5 times too large.", "known_error": "In our tests in r²SCAN, a cell about twice as large moved 35 shifts at 16 charged defects by a mean 0.02 eV (1.5% of their mean size) and at most 0.08, and 12 shifts at 6 neutral ones by a mean 0.04 eV (6%) and at most 0.15, at a deep defect in silicon. A cutoff of 600 eV with harder PAW files for the light elements moved 20 shifts by a mean 0.01 eV (0.7%). Like atoms' core levels in the perfect cells differ by up to 0.04 eV, and mostly by under 0.01, so a shift of under 0.1 eV means little. Searching 61 defects again, with three times the random moves, found a lower state at 7 of their 183 stable charges (4%).", "notes": ["In our tests on a few gas molecules, the frozen core of this PAW file for Al put two Al 2p shifts a mean 0.15 eV (12%) off all-electron ΔSCF's in PySCF."], "lines": [{"line": "Cl 2p", "atom": "Cl1", "which": "the defect's own Cl", "neighbours_in_r²SCAN": "4 Al at 2.12 to 2.44 Å and 6 O at 2.56 to 2.72 Å", "Bader_charge_in_r²SCAN_e": -0.9, "against": "the line of Cl_O(+1) in the same crystal", "shift_eV": {"r²SCAN": -1.03, "HSE06": -1.03, "PBEsol": -1.01}, "agreement_between_methods": "The three methods agree on the sign. They span 0.02 eV, or 2% of their mean size.", "parts_in_r²SCAN_eV": {"initial_state": -1.01, "screening": -0.02}, "alignment_and_images_included_in_r²SCAN_eV": -0.56, "reference_sites_in_r²SCAN": [{"neighbours": "4 Al at 2.13 to 2.26 Å and 8 O at 2.66 to 2.76 Å", "Bader_charge_e": -0.91}]}, {"line": "O 1s", "atom": "O3", "which": "part of the defect itself, on no site of O's own or sharing one", "neighbours_in_r²SCAN": "4 Al at 1.86 to 1.92 Å and 3 O at 2.13 to 2.26 Å", "Bader_charge_in_r²SCAN_e": -1.65, "against": "the line of O in the perfect crystal", "shift_eV": {"r²SCAN": -1.8, "HSE06": -1.76, "PBEsol": -1.7}, "agreement_between_methods": "The three methods agree on the sign. They span 0.10 eV, or 6% of their mean size.", "parts_in_r²SCAN_eV": {"initial_state": -1.83, "screening": 0.03}, "alignment_and_images_included_in_r²SCAN_eV": -0.16, "reference_sites_in_r²SCAN": [{"neighbours": "4 Al at 1.86 to 1.97 Å", "Bader_charge_e": -1.67}]}, {"line": "Al 2p", "atom": "Al11", "which": "the Al whose bonds the defect changes most, or one of several such, which is on or near a site of its own, 2.2 Å from the nearest part of the defect", "neighbours_in_r²SCAN": "5 O at 1.79 to 2.04 Å and 1 Cl at 2.16 Å", "Bader_charge_in_r²SCAN_e": 2.49, "against": "the line of Al in the perfect crystal", "shift_eV": {"r²SCAN": -0.48, "HSE06": -0.49, "PBEsol": -0.48}, "agreement_between_methods": "The three methods agree on the sign. They span 0.01 eV, or 2% of their mean size.", "parts_in_r²SCAN_eV": {"initial_state": -0.37, "screening": -0.11}, "alignment_and_images_included_in_r²SCAN_eV": -0.14, "reference_sites_in_r²SCAN": [{"neighbours": "6 O at 1.86 to 1.97 Å", "Bader_charge_e": 2.51}]}], "structure_in_r²SCAN": {"shape": "One Cl lies on a 4-fold site of O, with 4 Al at 2.12 to 2.44 Å and 6 O at 2.56 to 2.72 Å. One O lies between the sites, with 4 Al at 1.82 to 1.90 Å and 3 O at 2.13 to 2.31 Å. One O lies between the sites, with 4 Al at 1.86 to 1.92 Å and 3 O at 2.13 to 2.26 Å. A 4-fold site of O is empty, 5.08 Å from the Cl, 1.06 Å from the O and 1.14 Å from the O. Of the host's other atoms, these have drawn apart: Al–O from 1.97 to 2.59 Å.", "largest_force_eV_per_Å": 0.01, "nearest_and_most_shifted_atoms": {"columns": "atom, x, y and z (Å from the defect's middle), Bader charge (e), and initial-state shift (eV; Al 2p, Cl 2p and O 1s) from its own site in the perfect crystal, or for one of the defect's own atoms from its reference", "rows": ["Cl1 -1.773 -1.055 3.219 -0.90 -1.01", "O2 0.092 0.153 -0.163 -1.66 -1.51", "O3 1.001 0.716 -2.006 -1.65 -1.83", "Al4 1.362 1.555 -0.387 +2.51 -0.22", "Al5 -0.849 0.310 -1.788 +2.52 -0.17", "Al6 -0.735 0.267 1.451 +2.50 -0.18", "Al7 1.469 -1.036 -2.485 +2.50 -0.35", "Al8 1.380 -1.136 0.320 +2.50 -0.29", "Al9 1.337 1.514 -3.722 +2.51 -0.26", "Al10 -3.605 -1.108 4.278 +2.49 -0.05", "Al11 -0.856 -2.801 2.334 +2.49 -0.37", "O12 2.558 0.155 -3.416 -1.67 -0.89", "O13 -0.217 -1.515 1.233 -1.66 -0.61", "Al14 -0.935 0.448 4.660 +2.50 -0.13", "O15 -0.457 1.720 -3.417 -1.66 -1.18", "O16 -0.090 1.922 1.312 -1.66 -1.10", "O17 -1.737 1.619 3.423 -1.65 -0.92", "O18 2.933 1.677 -5.438 -1.66 -0.80", "O19 0.684 2.973 -5.419 -1.66 -0.85"]}, "references": {"Cl_O(+1)": "One Cl lies on a 4-fold site of O, with 4 Al at 2.13 to 2.26 Å and 8 O at 2.66 to 2.76 Å."}, "primitive_cell_Å": ["-4.7596 0.0000 0.0000", "2.3798 -4.1219 0.0000", "-2.3798 1.3740 4.3321"], "supercell_matrix": [[-2, -3, -1], [0, 2, -1], [3, 0, -1]], "nearest_image_Å": 12.7}, "run_times": ["r²SCAN relaxation in VASP, with core levels and a triplet's single point, 2 runs (190 to 191 atoms): 736 to 855 s each on 16 vCPUs (AMD EPYC).", "r²SCAN relaxation of the perfect cell in VASP, with core levels and Bader charges (190 atoms): 284 s on 16 vCPUs (AMD EPYC).", "r²SCAN single point in VASP, and its Bader charges in critic2, 3 runs (190 to 191 atoms): 226 to 329 s each on 16 vCPUs (AMD EPYC, Intel Xeon).", "r²SCAN single points without a core hole and with each, in VASP, from a semilocal warm-up, 4 runs (190 to 191 atoms): 305 to 598 s each on 16 vCPUs (AMD EPYC).", "HSE06 single point without a core hole, in VASP, from a semilocal warm-up, 3 runs (190 to 191 atoms): 737 to 1,063 s each on 16 vCPUs (AMD EPYC, Intel Xeon).", "HSE06 single point with a core hole, in VASP, from a semilocal warm-up, 6 runs (190 to 191 atoms): 929 to 1,401 s each on 16 vCPUs (AMD EPYC, Intel Xeon).", "PBEsol single points without a core hole and with each, in VASP, from a semilocal warm-up, 4 runs (190 to 191 atoms): 177 to 441 s each on 16 vCPUs (AMD EPYC, Intel Xeon).", "PBEsol single point without a core hole, in VASP, from a semilocal warm-up (190 atoms): 63 s on 16 vCPUs (Intel Xeon)."]}